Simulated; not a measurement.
{"formula": "MgPd2Ga8", "space_group": "C2/m", "property": "relaxed structure and formation energy", "method": {"name": "r²SCAN", "program": "dft", "known_error": "On alloys and other crystals with few anions or none in our tests, it missed measured formation enthalpies by 0.05 eV per atom and volumes by 1.5% on average. Its competing phases and elements may have used any of our builds. Put on one zero, their energies agreed within 0.13 meV per atom in nine of ten, but about one magnetic run in fifty ended in another state."}, "notes": ["A learned potential took the relaxation's first steps, and DFT finished it. No distortion of lower symmetry was looked for, except any that an order of spins or orbitals brings, so the crystal may be unstable against one.", "The hull is built from a list of measured and predicted phases of these elements, in the same method. Most of those were relaxed by a learned potential and then loosely by DFT, which in a few left the potential's cell as it was.", "In our tests the cohesive energies of 22 transition metals missed by 0.4 eV per atom on average, and a compound carries its elements' errors in proportion.", "The states at the Fermi level are averaged over about 0.1 eV.", "A label such as Ga1 counts that element's sites, in the structure's order.", "The formation energy is relative to hcp Mg, fcc Pd (ferromagnetic in r²SCAN, unlike the real metal; the moments lower that metal by about 10 meV per Pd atom) and α-Ga.", "Our list of phases has no other structure of this formula, so none was compared."], "values": {"formation_energy_eV_per_atom": -0.178, "energy_above_hull_meV_per_atom": 122, "cohesive_energy_eV_per_atom": 3.14, "band_gap_eV": 0.0, "states_at_fermi_level_per_eV_per_atom": 0.33, "unenhanced_sommerfeld_coefficient_mJ_per_K2_per_mol_of_atoms": 0.79, "density_g_per_cm3": 6.59, "volume_Å3_per_atom": 18.21, "magnetic_order": "none", "dimensions_of_bonding": 3, "is_polar": false, "nearest_neighbours_Å": {"Pd–Ga": 2.51, "Ga–Ga": 2.56, "Mg–Pd": 2.69}, "neighbours": {"Mg": "2 Pd at 2.69 Å and 6 Ga (2 at 2.82 and 4 at 2.97 Å)", "Pd": "7 Ga at 2.51 to 2.69 Å and 1 Mg at 2.69 Å", "Ga1": "2 Pd at 2.51 and 2.54 Å, 5 Ga (1 at 2.62, 2 at 2.94 and 2 at 2.95 Å) and 1 Mg at 2.82 Å", "Ga2": "8 Ga (6 at 2.56 to 2.78 and 2 at 3.12 Å) and 1 Pd at 2.57 Å", "Ga3": "2 Pd at 2.54 and 2.69 Å, 7 Ga at 2.70 to 3.12 Å and 1 Mg at 2.97 Å"}, "lowest_mixture_of_other_formulas": [{"formula": "MgPdGa2", "space_group": "Cmcm", "share_of_atoms": 0.364, "formation_energy_eV_per_atom": -0.476, "structure_is_from": "OQMD"}, {"formula": "Ga", "share_of_atoms": 0.333}, {"formula": "Pd3Ga7", "space_group": "Im-3m", "share_of_atoms": 0.303, "formation_energy_eV_per_atom": -0.418, "structure_is_from": "the Materials Project"}], "energy_above_that_mixture_meV_per_atom": 122}, "structure": {"cell": {"a": 11.445, "b": 7.066, "c": 5.054, "beta": 101.39}, "sites": [["Mg", "2a", 0, 0, 0], ["Pd", "4i", 0.2204, 0, 0.3082], ["Ga", "4i", 0.2134, 0, 0.8018], ["Ga", "4i", 0.4188, 0, 0.1413], ["Ga", "8j", 0.1031, 0.2881, 0.4086]], "relaxed_in": "r²SCAN", "before_relaxation": {"source": "a calculated one from the Alexandria database", "space_group": "C2/m", "cell": {"a": 11.848, "b": 6.9, "c": 5.181, "beta": 103.87}, "sites": [["Mg", "2a", 0, 0, 0], ["Pd", "4i", 0.221, 0, 0.3059], ["Ga", "4i", 0.2052, 0, 0.7972], ["Ga", "4i", 0.4138, 0, 0.1343], ["Ga", "8j", 0.1019, 0.2916, 0.4013]]}}, "notes_on_the_results": {"notes": ["No lower state came from starting with parallel or opposed spins."]}, "run_times": {"relaxation_and_ground_state": ["The learned potential PET-MAD, first guess at the structure, which DFT may not use (11 atoms): 12 s on 4 vCPUs (AMD EPYC).", "r²SCAN single point, 4 runs (11 atoms): from 12 s (50 k-points, spin-polarised) to 22 s (192 k-points, light settings) on 4 vCPUs (Intel Xeon), summing to 65 s.", "r²SCAN single point, 8 runs: from 5 s (11 atoms, 168 k-points, spin-polarised, light settings) to 28 s (22 atoms, 96 k-points, spin-polarised, light settings) on 16 vCPUs, summing to 93 s.", "r²SCAN relaxation (11 atoms, 224 k-points, 8 steps): 12 s on 16 vCPUs (AMD EPYC).", "r²SCAN single point with band energies (11 atoms, 252 k-points, bands at 326 k-points): 10 s on 16 vCPUs (AMD EPYC).", "Together these used 36 vCPU-minutes."]}}